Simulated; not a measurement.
{"formula": "HfTaB4", "space_group": "Immm", "property": "plasma frequency and Fermi velocity", "method": {"name": "r²SCAN", "program": "The DFT code and BoltzTraP2 26.3.1", "known_error": "In our tests on 28 metals, its plasma frequencies missed the measured ones by 13% in the median and were mostly too high, most of all in the magnets Fe and FeSn, at 1.7 and 2.6 times the measured."}, "notes": ["BoltzTraP2 interpolated the bands from 561 irreducible k-points. The sums over the Fermi surface are at 300 K, without spin–orbit coupling. The plasma frequency is Drude's, unscreened. All electrons are taken to have one mean free path λ, which isn't calculated. Correlations that make electrons heavier are left out."], "values": {"plasma_frequency_eV": 7.12, "rms_fermi_velocity_1e5_m_per_s": 9.23, "resistivity_times_mean_free_path_1e-16_ohm_m2": 9.43, "lowest_plasma_frequency_eV": 6.68, "highest_plasma_frequency_eV": 7.42, "resistivity_times_mean_free_path_along_best_axis_1e-16_ohm_m2": 8.92, "resistivity_times_mean_free_path_along_worst_axis_1e-16_ohm_m2": 10.3}, "structure": {"cell": {"a": 3.116, "b": 5.385, "c": 6.763}, "sites": [["Hf", "2a", 0, 0, 0], ["Ta", "2c", 0.5, 0.5, 0], ["B", "8l", 0, 0.3337, 0.2498]], "relaxed_in": "r²SCAN", "starting_structure": "a calculated one from the Open Quantum Materials Database"}, "ground_state": {"method": "r²SCAN", "program": "dft", "energy_above_hull_meV_per_atom": 23, "magnetic_order": "none"}, "notes_on_the_results": {"notes": ["The plasma frequency is 7.42 eV along b, 7.23 along c and 6.68 along a, with a root mean square of 7.12. On their own k-mesh, these sums have 0.22 states per eV and atom at the Fermi level.", "The resistivity times λ is 8.92 × 10⁻¹⁶ Ω m² along b, 9.20 along c and 10.3 along a, with a harmonic mean of 9.43."]}, "run_times": {"this_property": ["r²SCAN single point with band energies, 2 runs (6 atoms, 864 k-points): 9 s (bands at 320 k-points) and 12 s (bands at 200 k-points) on 4 vCPUs (AMD EPYC).", "r²SCAN single point with band energies (6 atoms, 864 k-points, bands at 561 k-points): 7 s on 16 vCPUs (AMD EPYC).", "BoltzTraP2, band interpolation and Boltzmann transport, 2 runs (6 atoms): 11 s (4 bands, 200 irreducible k-points) and 11 s (5 bands, 561 irreducible k-points) on 4 vCPUs (Intel Xeon).", "Together these used 4.7 vCPU-minutes."]}}